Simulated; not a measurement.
{"formula": "Be2Sn2AsP3", "space_group": "C2", "property": "Bader charges", "method": {"name": "r²SCAN, with Bader's analysis of the density", "program": "our DFT code", "known_error": "In our tests on over 100 crystals, our DFT code's and VASP's mean charges of an element differed by 0.01 e in the median, and by about 0.3 e at most, in perchlorates, where our DFT code's match a calculation with all the electrons."}, "notes": ["A Bader charge is not an oxidation state: in a salt it's usually smaller, and in an alloy it also counts how the atoms share the space.", "Our own script averages the atoms' charges, and gives any maximum of the density on a bond between two like atoms of a non-metal or metalloid to those atoms.", "The values leave out spin–orbit coupling."], "structure": {"cell": {"a": 12.241, "b": 5.459, "c": 5.458, "beta": 116.31}, "sites": [["Be", "4c", 0.1285, 0, 0.3872], ["Sn", "4c", 0.1259, 0.5118, 0.872], ["As", "2a", 0, 0.2, 0], ["P", "2b", 0, 0.808, 0.5], ["P", "4c", 0.2499, 0.2561, 0.7005]], "relaxed_in": "r²SCAN", "starting_structure": "a calculated one from the Open Quantum Materials Database"}, "values": {"mean_charges_e": {"Be": 1.6, "Sn": 0.96, "As": -1.14, "P": -1.32}, "mean_basin_volumes_Å3": {"Be": 2.5, "Sn": 21.8, "As": 29.7, "P": 28.4}}, "ground_state": {"method": "r²SCAN", "program": "our DFT code", "energy_above_hull_meV_per_atom": 6, "magnetic_order": "none"}, "notes_on_the_results": {"notes": ["The remaining notes are on the crystal's structure and ground state.", "At its size, the gap in r²SCAN is typically 20 to 40% too narrow, by our tests, and can be under half the real one."]}, "run_times": {"this_property": ["Our DFT code, r²SCAN single point with Bader charges (8 atoms, 245 k-points): 16 s on 4 vCPUs (AMD EPYC)."]}}